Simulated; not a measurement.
{"formula": "PuNiAs", "space_group": "P6_3/mmc", "property": "relaxed structure and formation energy", "method": {"name": "r²SCAN", "program": "dft", "known_error": "On compounds of Pa to Cm in our tests, with or without rVV10, it missed over 50 measured formation enthalpies by 0.07 to 0.08 eV per atom and 147 volumes by 2.2% on average."}, "notes": ["A learned potential took the relaxation's first steps, and DFT finished it. No distortion of lower symmetry was looked for, except any that an order of spins or orbitals brings, so the crystal may be unstable against one.", "The values with spin–orbit coupling rest on a further run, with no atom moved and the spins started along c. All the others leave it out. With Pa to Cm we haven't tested the coupling's effect on the formation energy against measurement, and it can differ much between functionals and between programs.", "The hull is built from a list of measured and predicted phases of these elements, in the same method. Most of those were relaxed by a learned potential and then loosely by DFT, which in a few left the potential's cell as it was.", "In our tests the cohesive energies of 22 transition metals missed by 0.4 eV per atom on average, and a compound carries its elements' errors in proportion.", "In our tests the cohesive energies of Th to Cm missed by up to 1 eV per atom.", "The density takes Pu's mass number as 244.", "The states at the Fermi level are averaged over about 0.1 eV.", "A partly filled 5f shell has several states in r²SCAN, and a calculation can end in one that is up to 0.1 eV per atom above the lowest, with another gap and another ranking of the magnetic orders. In our tests, r²SCAN's volumes for metals with moments on plutonium ran from 6% too small to 10% too large.", "The moments on plutonium are the spins alone, without the orbital moment, which opposes the spin and is usually as large or larger. The real moments on plutonium, and their order, may be quite different, and in many such metals they vanish. With five 5f electrons plutonium's real moment is about 1 μB at most, and with six it is zero, so a larger spin here doesn't mean a larger real moment.", "Plutonium has no stable isotope, so this crystal is radioactive.", "DFT can miss strong correlation in the 5f bands of plutonium, so the real states at the Fermi level may be quite different.", "r²SCAN can give a metal moments that are too large, or that the real one lacks, and can choose the wrong order."], "caution": "Some of these results are doubtful; see the notes after them.", "structure": {"cell": {"a": 4.081, "c": 7.823}, "sites": [["Pu", "2a", 0, 0, 0], ["Ni", "2c", "1/3", "2/3", 0.25], ["As", "2d", "1/3", "2/3", 0.75]], "relaxed_in": "r²SCAN", "before_relaxation": {"source": "a calculated one from the Open Quantum Materials Database", "space_group": "P6_3/mmc", "cell": {"a": 4.071, "c": 7.765}, "sites": [["Pu", "2a", 0, 0, 0], ["Ni", "2c", "1/3", "2/3", 0.25], ["As", "2d", "1/3", "2/3", 0.75]]}}, "values": {"formation_energy_eV_per_atom": -0.976, "energy_above_hull_meV_per_atom": 0, "cohesive_energy_eV_per_atom": 4.56, "band_gap_eV": 0.0, "states_at_fermi_level_per_eV_per_atom": 0.36, "unenhanced_sommerfeld_coefficient_mJ_per_K2_per_mol_of_atoms": 0.84, "density_g_per_cm3": 11.11, "volume_Å3_per_atom": 18.81, "magnetic_order": "ferrimagnetic", "kind_of_order_is_decided_in_this_method": true, "net_moment_μB_per_formula_unit": 5.03, "formation_energy_with_spin_orbit_eV_per_atom": -0.95, "band_gap_with_spin_orbit_eV": 0.0, "states_at_fermi_level_with_spin_orbit_per_eV_per_atom": 1.75, "dimensions_of_bonding": 3, "is_polar": false, "nearest_neighbours_Å": {"Ni–As": 2.36, "Pu–Ni": 3.06}, "neighbours": {"Pu": "6 Ni at 3.06 Å and 6 As at 3.06 Å [PuAs₆ octahedron, angles 84 to 96°]", "Ni": "3 As at 2.36 Å and 6 Pu at 3.06 Å [NiAs₃ trigonal plane]", "As": "3 Ni at 2.36 Å and 6 Pu at 3.06 Å"}, "shortest_distances_of_other_pairs_Å": {"Pu–Pu": 3.91}, "lowest_mixture_of_other_formulas": [{"formula": "PuAs", "space_group": "Fm-3m", "share_of_atoms": 0.667, "formation_energy_eV_per_atom": -1.414, "structure_is_from": "the Materials Project"}, {"formula": "Ni", "share_of_atoms": 0.333}], "energy_above_that_mixture_meV_per_atom": -34}, "notes_on_the_results": {"notes": ["Through its 6 As, Pu shares faces with 2 Pu, edges with 6 Pu and 6 Ni, and corners with 12 Pu (Pu–As–Pu 135°) and 6 Ni. Through its 3 As, Ni shares edges with 6 Pu, and corners with 6 Pu and 6 Ni (Ni–As–Ni 120°).", "The formation energy is relative to distorted δ-Pu (not its usual form, antiferromagnetic in r²SCAN, unlike the real metal), ferromagnetic fcc Ni and black As (not its usual form).", "Learned potentials relaxed some other structures of this formula and put them higher, and DFT didn't calculate them, so one may still be lower. Of those with another symmetry than this one, the nearest is in space group P-6m2, and is estimated to lie about 70 meV per atom higher.", "The relaxed crystal is itself among the listed phases, one from OQMD.", "Spin–orbit coupling's change in the states at the Fermi level is so large that it may come from a sharp peak in the density of states, and is then unreliable."]}, "run_times": {"relaxation_and_ground_state": ["The learned potential PET-OMat, first guess at the structure, which DFT may not use (6 atoms): 10 s on 4 vCPUs (AMD EPYC).", "r²SCAN single point, 7 runs (spin-polarised): from 28 s (6 atoms, 108 k-points) to 80 s (6 atoms, 1,008 k-points) on 4 vCPUs (Intel Xeon), summing to 6.0 min.", "r²SCAN single point, 7 runs (spin-polarised): from 25 s (12 atoms, 250 k-points, light settings) to 3.3 min (24 atoms, 252 k-points) on 16 vCPUs (Intel Xeon), summing to 9.8 min.", "r²SCAN relaxation (6 atoms, 405 k-points, spin-polarised, 6 steps): 66 s on 4 vCPUs (AMD EPYC).", "r²SCAN relaxation, 2 runs (spin-polarised): 3.4 min (12 atoms, 504 k-points, 4 steps) and 8.2 min (24 atoms, 252 k-points, 5 steps) on 16 vCPUs (Intel Xeon).", "r²SCAN single point with band energies (6 atoms, 1,008 k-points, bands at 168 k-points, spin-polarised): 25 s on 16 vCPUs (Intel Xeon).", "r²SCAN single point with density of states (6 atoms, 196 k-points, 1,568-point k-mesh for the density of states, spin-polarised): 49 s on 4 vCPUs (Intel Xeon).", "r²SCAN+SOC single point with density of states (6 atoms, 196 k-points, 1,568-point k-mesh for the density of states): 72 s on 16 vCPUs (Intel Xeon).", "Together these used 6.7 vCPU-hours."]}}